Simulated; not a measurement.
{"formula": "CaPdGa4", "space_group": "Cmcm", "property": "optical response and colour of a metal", "method": {"name": "r²SCAN", "program": "dft", "known_error": "In our tests on 21 metals, its reflectance near 633 nm missed the measured one by 4 percentage points in the median, but by 19 to 28 in copper, TiN and AuAl₂, and in an earlier test by 38 in VN."}, "notes": ["The spectrum is that of independent particles, without local fields or spin–orbit coupling. The free electrons' damping isn't calculated, but taken as 0.1 eV. The transitions between bands are smeared by 0.1 eV, and their lifetimes, which would smooth peaks and dips, are left out.", "A reflectance is a flat surface's at normal incidence, and the colour is that of its mirror reflection in daylight. They and ε are means over polarisations. The film is free-standing and has that mean ε, and the sunlight is AM1.5G. The sphere is far smaller than the wavelength, and a value for a range is a mean over photon energy.", "The lowest plasmon is taken as the first energy at which ε₁ rises through zero with an ε₂ under 2, or under 5 if that zero is sharp. The strongest peak of energy loss can lie far higher. Over 8 eV ε₁ often grazes zero, so the plasmon can be many eV wide, and another zero could have counted. Its energy hasn't been tested against measurement."], "values": {"unscreened_plasma_energy_of_free_electrons_eV": 5.32, "least_unscreened_plasma_energy_over_polarisations_eV": 4.51, "polarisation_of_plasmon_and_onset": "along a", "lowest_plasmon_eV": 13.48, "interband_onset_eV": null, "reflectance_percent": {"450 nm": 65, "550 nm": 69, "633 nm": 68, "650 nm": 68}, "permittivity_at_633_nm": {"ε1": -12, "ε2": 25}, "interband_ε2": {"0.5 eV": 92, "0.75 eV": 62, "1 eV": 44, "1.25 eV": 34, "1.5 eV": 37, "2 eV": 24, "3 eV": 12, "5 eV": 5.4}, "plasmonic_quality_−ε1/ε2_at_633_nm": 0.49, "colour_CIELAB": {"L*": 86, "a*": -1, "b*": 3, "C*": 3}, "sunlight_absorbed_by_an_opaque_piece_percent": 29, "daylight_through_a_10_nm_film_percent": 18, "width_of_hyperbolic_range_eV": 0.0, "absorption_of_a_small_sphere_in_water_um2_per_um3": {"400 to 700 nm": 14, "700 to 1350 nm": 3.4}, "mean_interband_ε2_from_800_to_2500_nm": 50}, "structure": {"cell": {"a": 4.244, "b": 15.487, "c": 6.726}, "sites": [["Ca", "4c", 0, 0.3744, 0.25], ["Pd", "4c", 0, 0.722, 0.25], ["Ga", "4a", 0, 0, 0], ["Ga", "4c", 0, 0.5625, 0.25], ["Ga", "8f", 0, 0.1775, 0.0522]], "relaxed_in": "r²SCAN", "starting_structure": "a calculated one from the Alexandria database"}, "ground_state": {"method": "r²SCAN", "program": "dft", "energy_above_hull_meV_per_atom": 45, "magnetic_order": "none"}, "notes_on_the_results": {"notes": ["The free electrons' plasma energy is 5.32 eV (6.2 along a, 4.5 along b and 5.1 along c). The plasmon is given for light polarised along a, where the crystal conducts best. With the transitions between bands, the lowest plasmon lies at 13.48 eV, where that polarisation's ε₁ rises through zero and ε₂, with the free electrons' part, is 0.50.", "For light polarised along a, the ε₂ of the transitions between bands is already over 1 at 0.3 eV, the lowest energy that is looked at, so no onset is given. A clear window, in which it stays under 1 just above the plasmon, is looked for only where the plasmon lies under 5 eV.", "At 633 nm, depending on the polarisation, it reflects 70% along a, 65% along b and 69% along c, a contrast of 5 points.", "The absorption of a small sphere of it in water has no strong, clear peak between 0.5 and 5 eV, but rises to 99 μm² per μm³ by 5 eV. The sphere's plasmon needs ε₁ near −3.5 and a small ε₂."]}, "run_times": {"this_property": ["r²SCAN single point with independent-particle optics (12 atoms, 320 k-points, 80-point k-mesh for the optics, 167 bands, k·p interpolation between the k-points): 2.1 min on 4 vCPUs (AMD EPYC)."]}}